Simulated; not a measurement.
{"formula": "LaGaF6", "space_group": "R-3m", "property": "refractive index and optical absorption", "method": {"name": "r²SCAN by independent particles, moved to HSE06's gap, without excitons, local fields, phonons or spin–orbit coupling", "program": "dft", "known_error": "In our tests on 54 crystals with direct gaps over 1.2 eV, it missed the refractive index measured below the gap by 3% on average, while Abbe numbers were about a quarter too high, and absorption near the edge was often only half the measured."}, "notes": ["r²SCAN misplaces the f levels of La, so the transitions from or to them are unreliable.", "The onsets rest on HSE06's gap, which is too narrow in such halides, and leave out excitons, which lower a real edge and so take back part of that error. In our tests on five, that gap lay from 1.5 eV under the measured edge of absorption to 0.3 above it.", "The remaining notes are on the crystal's structure and ground state.", "The gap of a halide in r²SCAN is typically 25 to 35% too narrow, by our tests."], "caution": "Some of these results are doubtful; see the notes after them.", "values": {"refractive_index_at_long_wavelengths": 1.53, "electronic_permittivity": 2.35, "refractive_index_at_589_nm": 1.54, "refractive_index_at_589_nm_by_polarisation": {"across c": 1.54, "along c": 1.55}, "birefringence_at_long_wavelengths": 0.017, "birefringence_at_589_nm": 0.018, "abbe_number": 110, "onset_of_direct_absorption_at_1_per_μm_eV": 9.0, "onset_above_band_gap_eV": 0.35, "onset_of_direct_absorption_at_10_per_μm_eV": 9.42, "direct_absorption_at_589_nm_per_μm": 0, "efficiency_of_an_ideal_solar_cell_0.5_μm_thick_by_direct_absorption_percent": 0.0}, "structure": {"cell": {"a": 6.996, "c": 6.836}, "sites": [["La", "3a", 0, 0, 0], ["Ga", "3b", 0, 0, 0.5], ["F", "18h", 0.1207, 0.8793, 0.6723]], "relaxed_in": "r²SCAN", "starting_structure": "a calculated one from the Alexandria database"}, "ground_state": {"method": "r²SCAN", "program": "dft", "energy_above_hull_meV_per_atom": 49, "magnetic_order": "none"}, "notes_on_the_results": {"notes": ["Every transition is moved up by 2.88 eV, which makes the least direct gap 8.71 eV, as in HSE06. The band gap in HSE06 is 8.65 eV, and without phonons nothing is absorbed between the two.", "The transition across r²SCAN's least direct gap, at Γ, is forbidden or nearly so: its Kane energy 2|p|²/m is under 0.01 eV. The first transition at that point whose mean Kane energy is 1 eV or more lies 2.19 eV higher.", "Some polarisation reaches 1 per μm at 8.92 eV, and at 9.08 eV all of them do, a spread of 0.16 eV. By axis, it is first reached at 8.92 eV across c and 9.08 eV along c.", "Up to 16 eV, the mean ε₂, smoothed by 0.1 eV, has a peak of 4.2 at 12.7 eV.", "Spin–orbit coupling, which is left out, narrows the band gap by 0.05 eV, and may move the onsets by as much."]}, "run_times": {"this_property": ["HSE06 single point with band energies (8 atoms, 54 k-points, bands at 3 k-points): 10 s on 16 vCPUs (AMD EPYC).", "r²SCAN single point with independent-particle optics (8 atoms, 160 k-points, 69 bands, k·p interpolation between the k-points): 25 s on 4 vCPUs (AMD EPYC).", "r²SCAN single point with independent-particle optics (8 atoms, 160 k-points, 1 k-point for the optics, 29 empty bands): 7 s on 4 vCPUs (AMD EPYC).", "Together these used 4.8 vCPU-minutes."]}}